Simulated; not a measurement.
{"material": "amorphous Hf₀.₈Al₀.₂O₁.₉ on monolayer MoSe₂", "family": "amorphous insulators on monolayer channels", "design": {"channel": "MoSe2", "host": "Hf", "guest": "Al", "share": 0.2, "nitrogen": 0}, "what": "one cell of amorphous Hf₀.₈Al₀.₂O₁.₉", "formula": "Al8Hf32O76", "method": "Quenched from the melt with the learned potential PET-MAD, which also gave the vibrations, and relaxed with its cell in r²SCAN (our DFT code). The gap with vibrations is from one snapshot, so its difference from the gap at rest is noisy. A gap is at Γ. It passes over one filled level for every 20 anions, and up to as many empty ones that are spread over fewer than ten atoms. The optical permittivity is from r²SCAN in VASP.", "check_against_measurements": {"summary": "This method failed its check, against 20 barriers for holes by photoemission on MoS₂ and WS₂ of one or more layers. A change of insulator was 1.31 eV off (root mean square), where 0.5 was allowed and predicting no change gives 1.28. The values were 1.0 eV off, and the worst, one each of TiO₂ and ZnO, 2.5 eV. Three changes of channel on silica were 0.95 eV off, against 0.57. Six conduction edges by internal photoemission were from 0.4 eV too low to 1.4 eV too high. These figures are from before hydrogen was tethered to the anions in the melt. The channel's gap, which the barrier for electrons subtracts, is unchecked, as are the density, the permittivity and the bonds.", "properties": {}}, "caveats": ["By our own rule, a cell is partly crystallised if its cations' strongest Bragg peak is over half a perfect crystal's. Glassy ones have 0.15 to 0.4 of it, and some lie between.", "The hybrid's gaps of these glasses can miss those of real films by about 2 eV either way. Silica's is 9.9 eV against a measured 8.9 (Afanas'ev and Stesmans, 2000)."], "quench_ps": 13.8, "partly_crystallised": false, "density_g_cm3": 7.901, "optical_permittivity_zz": 3.851, "gap_ev": {"r2scan": 4.499, "hse06": 5.578, "dielectric_dependent_pbe0": 6.429, "dielectric_dependent_pbe0_with_vibrations": 6.259}, "cations": {"Al": {"anions_around": 4.5, "median_bond_angstrom": 1.789}, "Hf": {"anions_around": 6.281, "median_bond_angstrom": 2.099}}, "largest_force_left_ev_angstrom": 0.024, "structure_from_learned_potential": {"lattice_angstrom": [[11.47, 0.0, 0.0], [0.0, 11.47, 0.0], [0.0, 0.0, 11.47]], "sites_fractional": [["O", 0.2892, 0.624, 0.2348], ["O", 0.5153, 0.3453, 0.5425], ["O", 0.3064, 0.5273, 0.4312], ["O", 0.6963, 0.218, 0.5974], ["Hf", 0.4839, 0.9144, 0.4589], ["O", 0.2959, 0.237, 0.6405], ["O", 0.2315, 0.4608, 0.6869], ["Hf", 0.0032, 0.4035, 0.1648], ["Hf", 0.2566, 0.707, 0.3943], ["Hf", 0.1394, 0.6131, 0.6996], ["O", 0.7586, 0.145, 0.363], ["Al", 0.1085, 0.8515, 0.0215], ["Hf", 0.1255, 0.2603, 0.3577], ["O", 0.1311, 0.851, 0.424], ["Hf", 0.0156, 0.9742, 0.5094], ["O", 0.1247, 0.6473, 0.5233], ["Hf", 0.6658, 0.753, 0.3009], ["Hf", 0.8447, 0.0196, 0.9943], ["Hf", 0.6102, 0.3414, 0.7023], ["Hf", 0.7146, 0.7005, 0.8864], ["O", 0.9945, 0.6977, 0.2938], ["O", 0.3523, 0.3878, 0.1053], ["O", 0.0365, 0.1404, 0.982], ["O", 0.2487, 0.7439, 0.7351], ["Hf", 0.9663, 0.7073, 0.4623], ["Hf", 0.2812, 0.071, 0.5852], ["O", 0.3185, 0.2859, 0.3564], ["O", 0.859, 0.3127, 0.1051], ["O", 0.5306, 0.7148, 0.2061], ["O", 0.8595, 0.0311, 0.5702], ["O", 0.7827, 0.5356, 0.8727], ["Al", 0.0579, 0.2891, 0.9372], ["O", 0.7228, 0.3485, 0.3146], ["O", 0.5093, 0.1332, 0.4092], ["O", 0.9524, 0.3947, 0.9062], ["O", 0.2811, 0.1179, 0.0015], ["Hf", 0.7756, 0.3557, 0.9401], ["Hf", 0.9085, 0.731, 0.1474], ["O", 0.4119, 0.7505, 0.464], ["O", 0.2837, 0.0439, 0.7727], ["O", 0.4954, 0.2052, 0.1704], ["O", 0.7478, 0.7334, 0.7218], ["O", 0.9718, 0.9925, 0.3394], ["O", 0.6888, 0.0028, 0.7056], ["O", 0.3768, 0.3642, 0.8868], ["Hf", 0.5632, 0.6337, 0.5579], ["O", 0.6045, 0.3567, 0.8789], ["O", 0.955, 0.8994, 0.0535], ["O", 0.9888, 0.1931, 0.6943], ["O", 0.3655, 0.606, 0.0167], ["O", 0.145, 0.1044, 0.4522], ["O", 0.6505, 0.4129, 0.0829], ["Hf", 0.9776, 0.5866, 0.9337], ["Hf", 0.079, 0.0652, 0.8028], ["O", 0.7884, 0.1806, 0.9003], ["O", 0.4964, 0.439, 0.2821], ["Hf", 0.1089, 0.327, 0.6661], ["O", 0.7079, 0.9252, 0.9527], ["O", 0.4483, 0.9955, 0.6116], ["O", 0.7873, 0.343, 0.743], ["O", 0.1438, 0.5518, 0.8765], ["Al", 0.5402, 0.0305, 0.7299], ["Hf", 0.8181, 0.145, 0.7179], ["O", 0.1279, 0.0001, 0.6442], ["Al", 0.5593, 0.8928, 0.9628], ["O", 0.1438, 0.4176, 0.2696], ["O", 0.4689, 0.9328, 0.0773], ["O", 0.8162, 0.0912, 0.1591], ["O", 0.3239, 0.9841, 0.4372], ["O", 0.1397, 0.1544, 0.2201], ["O", 0.2753, 0.8167, 0.9957], ["O", 0.1607, 0.247, 0.8287], ["O", 0.5073, 0.1828, 0.7436], ["O", 0.9576, 0.2897, 0.3024], ["Hf", 0.6528, 0.4885, 0.2441], ["Hf", 0.3447, 0.4115, 0.554], ["Hf", 0.8419, 0.5278, 0.6881], ["Hf", 0.8024, 0.9837, 0.3092], ["O", 0.1507, 0.9534, 0.1303], ["O", 0.9348, 0.545, 0.1063], ["Al", 0.1517, 0.0981, 0.0812], ["Hf", 0.3538, 0.1945, 0.8423], ["O", 0.4824, 0.1622, 0.9639], ["Al", 0.4133, 0.1776, 0.2989], ["O", 0.913, 0.0157, 0.8172], ["Hf", 0.2986, 0.8706, 0.8366], ["O", 0.6267, 0.6044, 0.4013], ["O", 0.3434, 0.0622, 0.2291], ["O", 0.9966, 0.4508, 0.6612], ["Al", 0.822, 0.2331, 0.2406], ["Hf", 0.38, 0.7456, 0.1267], ["O", 0.5631, 0.7396, 0.9516], ["Hf", 0.3241, 0.4542, 0.2687], ["O", 0.9524, 0.8286, 0.5932], ["O", 0.1269, 0.9172, 0.8803], ["O", 0.8577, 0.5962, 0.5303], ["O", 0.0645, 0.7061, 0.0406], ["O", 0.6043, 0.8112, 0.5597], ["O", 0.8044, 0.8265, 0.4293], ["O", 0.6156, 0.9235, 0.3449], ["Hf", 0.2738, 0.4776, 0.9696], ["O", 0.4776, 0.9334, 0.8354], ["O", 0.1287, 0.3722, 0.0434], ["O", 0.8535, 0.7166, 0.9761], ["Hf", 0.7722, 0.8696, 0.6085], ["Hf", 0.5026, 0.3241, 0.0345], ["Al", 0.4163, 0.0787, 0.0887], ["O", 0.6606, 0.5121, 0.6506], ["O", 0.7806, 0.8488, 0.1974], ["O", 0.4322, 0.5471, 0.6207], ["Hf", 0.6329, 0.2453, 0.4394], ["O", 0.1548, 0.3462, 0.5054], ["O", 0.9711, 0.6412, 0.7633], ["O", 0.294, 0.8307, 0.2646], ["O", 0.7602, 0.6294, 0.2136], ["Hf", 0.1973, 0.9781, 0.3006]]}, "structure_after_r2scan": {"lattice_angstrom": [[11.408, -0.315, 0.511], [-0.315, 11.313, 0.12], [0.511, 0.12, 11.667]], "sites_fractional": [["O", 0.2524, 0.6544, 0.2618], ["O", 0.5414, 0.3489, 0.5468], ["O", 0.3118, 0.5349, 0.4236], ["O", 0.7043, 0.2148, 0.6107], ["Hf", 0.5101, 0.8827, 0.4928], ["O", 0.3001, 0.2628, 0.587], ["O", 0.2452, 0.4625, 0.6555], ["Hf", 0.9904, 0.3806, 0.1434], ["Hf", 0.2738, 0.7355, 0.4105], ["Hf", 0.1497, 0.6048, 0.6955], ["O", 0.7447, 0.1188, 0.38], ["Al", 0.1018, 0.8494, 0.0117], ["Hf", 0.1115, 0.2602, 0.3396], ["O", 0.1189, 0.86, 0.4184], ["Hf", 0.0324, 0.0031, 0.5121], ["O", 0.13, 0.6628, 0.5283], ["Hf", 0.6182, 0.7406, 0.2812], ["Hf", 0.837, 0.0111, 0.0025], ["Hf", 0.6224, 0.3395, 0.7083], ["Hf", 0.713, 0.6973, 0.9027], ["O", 0.9617, 0.7108, 0.3065], ["O", 0.34, 0.372, 0.1045], ["O", 0.0288, 0.1301, 0.971], ["O", 0.2667, 0.7397, 0.7232], ["Hf", 0.9755, 0.7307, 0.4708], ["Hf", 0.3163, 0.0861, 0.5515], ["O", 0.2933, 0.3094, 0.3324], ["O", 0.8279, 0.3024, 0.1151], ["O", 0.5067, 0.7295, 0.1699], ["O", 0.8866, 0.0592, 0.5963], ["O", 0.7932, 0.5312, 0.8793], ["Al", 0.0508, 0.2795, 0.9032], ["O", 0.687, 0.3148, 0.3259], ["O", 0.4487, 0.1553, 0.4144], ["O", 0.9518, 0.394, 0.9307], ["O", 0.2738, 0.1028, 0.9895], ["Hf", 0.7699, 0.3503, 0.9522], ["Hf", 0.893, 0.7167, 0.155], ["O", 0.4569, 0.7403, 0.4098], ["O", 0.3063, 0.0433, 0.7412], ["O", 0.4994, 0.2109, 0.1667], ["O", 0.7662, 0.7434, 0.7461], ["O", 0.9844, 0.0207, 0.3484], ["O", 0.6969, 0.0097, 0.7292], ["O", 0.3815, 0.3674, 0.8829], ["Hf", 0.64, 0.6267, 0.5609], ["O", 0.6105, 0.3527, 0.8817], ["O", 0.9487, 0.8966, 0.0499], ["O", 0.9915, 0.2232, 0.7632], ["O", 0.3199, 0.5858, 0.0738], ["O", 0.1955, 0.0921, 0.4211], ["O", 0.6458, 0.4145, 0.0796], ["Hf", 0.9785, 0.5862, 0.9399], ["Hf", 0.0764, 0.0572, 0.7986], ["O", 0.7829, 0.1716, 0.9158], ["O", 0.4834, 0.4699, 0.2605], ["Hf", 0.1263, 0.3094, 0.6455], ["O", 0.7029, 0.8997, 0.964], ["O", 0.5172, 0.044, 0.5769], ["O", 0.7997, 0.3406, 0.7509], ["O", 0.1525, 0.5454, 0.8742], ["Al", 0.5504, 0.0435, 0.723], ["Hf", 0.8225, 0.1556, 0.7343], ["O", 0.1331, 0.0768, 0.6318], ["Al", 0.5493, 0.8825, 0.9494], ["O", 0.1262, 0.4197, 0.2484], ["O", 0.4543, 0.9325, 0.0623], ["O", 0.8125, 0.076, 0.1698], ["O", 0.3331, 0.9094, 0.5113], ["O", 0.1221, 0.1563, 0.2034], ["O", 0.2709, 0.8095, 0.9801], ["O", 0.1833, 0.2413, 0.8138], ["O", 0.5062, 0.1895, 0.7454], ["O", 0.939, 0.2822, 0.2897], ["Hf", 0.6491, 0.4667, 0.2457], ["Hf", 0.3821, 0.4393, 0.5382], ["Hf", 0.864, 0.5217, 0.7036], ["Hf", 0.8116, 0.9681, 0.3233], ["O", 0.1426, 0.9488, 0.1187], ["O", 0.9291, 0.5335, 0.118], ["Al", 0.1366, 0.0994, 0.0688], ["Hf", 0.3525, 0.1908, 0.8459], ["O", 0.477, 0.1658, 0.9634], ["Al", 0.3917, 0.2004, 0.2855], ["O", 0.9076, 0.0051, 0.8183], ["Hf", 0.303, 0.8701, 0.8202], ["O", 0.6477, 0.5965, 0.394], ["O", 0.327, 0.0783, 0.2187], ["O", 0.022, 0.4514, 0.6639], ["Al", 0.7994, 0.2172, 0.251], ["Hf", 0.3491, 0.76, 0.1277], ["O", 0.545, 0.7288, 0.9298], ["Hf", 0.3052, 0.4837, 0.2484], ["O", 0.9771, 0.8542, 0.611], ["O", 0.1291, 0.9101, 0.8674], ["O", 0.8508, 0.6162, 0.5542], ["O", 0.0593, 0.7023, 0.0446], ["O", 0.6233, 0.8037, 0.5891], ["O", 0.8314, 0.8562, 0.4661], ["O", 0.6235, 0.9098, 0.3592], ["Hf", 0.2647, 0.4619, 0.9722], ["O", 0.4808, 0.9342, 0.823], ["O", 0.1276, 0.3422, 0.0219], ["O", 0.8535, 0.7084, 0.9848], ["Hf", 0.7988, 0.8864, 0.6416], ["Hf", 0.4964, 0.3281, 0.0331], ["Al", 0.4096, 0.0779, 0.0829], ["O", 0.6813, 0.5092, 0.6786], ["O", 0.7746, 0.835, 0.2182], ["O", 0.4775, 0.5686, 0.6005], ["Hf", 0.6127, 0.2054, 0.4668], ["O", 0.0586, 0.2649, 0.5052], ["O", 0.9857, 0.6408, 0.7701], ["O", 0.3007, 0.8581, 0.2707], ["O", 0.7258, 0.6238, 0.1863], ["Hf", 0.1774, 0.9801, 0.282]]}, "run_times": ["r²SCAN and HSE06 on the channel in our DFT code, 2 runs (3 to 12 atoms): 10 to 58 s each on 16 vCPUs (AMD EPYC).", "melt, quench and vibrations of the glass with PET-MAD, 6 runs (116 atoms): 1,861 to 2,797 s each on 4 vCPUs (AMD EPYC).", "r²SCAN relaxation of the glass in our DFT code, 6 runs (116 atoms): 190 to 754 s each on 16 vCPUs (AMD EPYC, Intel Xeon).", "levels of the glass in our DFT code, once with HSE06 and twice with dielectric-dependent PBE0, 6 runs (116 atoms): 586 to 992 s each on 16 vCPUs (AMD EPYC, Intel Xeon).", "melt and quench of the film with PET-MAD, 16 runs (128 atoms): 2,129 to 2,770 s each on 4 vCPUs (AMD EPYC).", "relaxation of the sheet on the film with PET-MAD and D3, 16 runs (164 atoms): 419 to 1,686 s each on 4 vCPUs (AMD EPYC).", "r²SCAN+rVV10 relaxation of the stack in our DFT code, 16 runs (164 atoms): 115 to 272 s each on 16 vCPUs (AMD EPYC)."]}